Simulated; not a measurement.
{"formula": "Na4CaCl6", "space_group": "Cmcm", "property": "electric field gradients and quadrupole couplings", "method": {"name": "r²SCAN", "program": "dft", "known_error": "In our tests on 74 crystals, 83 quadrupole couplings of various elements lay typically 10% from the measured ones, and within 25% four times in five, though small ones can be far off."}, "notes": ["The gradients are for atoms at rest. Vzz is the tensor's principal value of largest size. A coupling is the size of eQVzz/h, for the isotope's tabulated quadrupole moment Q (Stone, IAEA, INDC(NDS)-0833, 2021). A site's number counts its element's sites in the structure's order.", "The remaining notes are on the crystal's structure and ground state.", "The gap of a halide in r²SCAN is typically 25 to 35% too narrow, by our tests."], "caution": "Some of these results are doubtful; see the notes after them.", "values": {"sites": {"Na1": {"Vzz_1e21_V_per_m2": -0.116, "asymmetry": 0.84, "isotope": "23Na", "quadrupole_coupling_size_MHz": 0.292, "highest_NQR_line_MHz": 0.162}, "Na2": {"Vzz_1e21_V_per_m2": -0.13, "asymmetry": 0.57, "isotope": "23Na", "quadrupole_coupling_size_MHz": 0.327, "highest_NQR_line_MHz": 0.172}, "Ca": {"Vzz_1e21_V_per_m2": 2.17, "asymmetry": 0.99, "isotope": "43Ca", "quadrupole_coupling_size_MHz": 2.14, "highest_NQR_line_MHz": 0.41}, "Cl1": {"Vzz_1e21_V_per_m2": -0.49, "asymmetry": 0.82, "Vzz_axis": "along a", "isotope": "35Cl", "quadrupole_coupling_size_MHz": 0.97, "highest_NQR_line_MHz": 0.537}, "Cl2": {"Vzz_1e21_V_per_m2": -2.3, "asymmetry": 0.59, "Vzz_axis": "along c", "isotope": "35Cl", "quadrupole_coupling_size_MHz": 4.55, "highest_NQR_line_MHz": 2.4}, "Cl3": {"Vzz_1e21_V_per_m2": -0.64, "asymmetry": 0.77, "Vzz_axis": "along a", "isotope": "35Cl", "quadrupole_coupling_size_MHz": 1.27, "highest_NQR_line_MHz": 0.694}, "Cl4": {"Vzz_1e21_V_per_m2": -4.36, "asymmetry": 0.23, "Vzz_axis": "at 18° to its shortest bond (to Na)", "isotope": "35Cl", "quadrupole_coupling_size_MHz": 8.61, "highest_NQR_line_MHz": 4.34}}}, "structure": {"cell": {"a": 3.869, "b": 13.062, "c": 19.964}, "sites": [["Na", "8f", 0, 0.094, 0.1274], ["Na", "8f", 0, 0.36, 0.0401], ["Ca", "4c", 0, 0.845, 0.25], ["Cl", "4a", 0, 0, 0], ["Cl", "4c", 0, 0.1961, 0.25], ["Cl", "8f", 0, 0.2718, 0.5874], ["Cl", "8f", 0, 0.4451, 0.167]], "relaxed_in": "r²SCAN", "starting_structure": "a calculated one from the Alexandria database"}, "ground_state": {"method": "r²SCAN", "program": "dft", "energy_above_hull_meV_per_atom": 18, "magnetic_order": "none"}, "notes_on_the_results": {"notes": ["By Löwdin's projections, Cl2's p orbital along the axis of Vzz holds 1.90 electrons, and the two across it 1.86 each on average; Cl3's p orbital along the axis of Vzz holds 1.93 electrons, and the two across it 1.92 each on average; Cl4's p orbital along the axis of Vzz holds 1.92 electrons, and the two across it 1.87 each on average. These counts move charge from anions to cations, so they compare only between sites with like neighbours, and to about 0.03 electron. In our tests an imbalance of under 0.2 electron followed the gradient poorly.", "Where the asymmetry is near 1, Vzz's sign and axis say little."]}, "run_times": {"this_property": ["r²SCAN single point with electric field gradients (22 atoms, 80 k-points): 23 s on 4 vCPUs (AMD EPYC).", "r²SCAN single point (22 atoms, 80 k-points): 40 s on 4 vCPUs (AMD EPYC).", "Together these used 4.2 vCPU-minutes."]}}